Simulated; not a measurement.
{"step": "CCO* → CO* + C*", "face": "Co(0001)", "about": "Part of a network of reactions for the thermal atomic layer deposition of Co on itself. The slab was cut from the crystal at rev-vdW-DF2's lattice (a = 2.478, c = 4.003 Å), and is 6.0 Å thick, with its lowest 50% of atoms held. It's a magnet in rev-vdW-DF2, with up to 1.7 μB on an atom, and the learned potentials that proposed its structures take no spin. In rev-vdW-DF2's tests of this slab with Cl, CO and an adatom, a finer k-mesh than the energies' moved an energy of adsorption by up to 0.02 eV (1.2%), a wider cell (where the site was the same) by 0.01 eV (0.7%), and more held layers by 0.02 eV (0.9%), where the percentages are of those energies' mean size. r²SCAN+rVV10 makes the clean slab a stronger magnet than rev-vdW-DF2 does (1.80 μB an atom against 1.67), and can stand apart on it: counted from CH₄ and H₂, it puts a C atom 0.67 eV higher, against at most 0.13 on the pure metals without spin.", "method": "Plane-wave PAW DFT in our DFT code. rev-vdW-DF2 made the structures and vibrations, from starts that learned potentials proposed, and r²SCAN+rVV10, optB88-vdW and RPBE are single points on those structures. optB88-vdW is close kin to rev-vdW-DF2, so their agreement shows little, and RPBE has no dispersion, so it binds large fragments too weakly. A star marks what is adsorbed. Each fragment is alone in its cell on a clean face, where a film that grows is crowded and rough. Energies are electronic, with no zero-point energy unless they say so. The slab is Co64, with its lowest 32 atoms held, in a cell of 0.85 nm² by 22.5 Å, with a dipole correction. Its k-mesh is 2×2 shifted for structures and 3×3 shifted for energies, which are extrapolated from a Gaussian smearing of 0.2 eV. Each energy had a search for lower electronic states. rev-vdW-DF2's also tested for a magnet, and the other methods have spin only where it found one. Wavenumbers are with the slab held still, so by the reduced mass the stretch of a bond to one of its atoms is too low, by up to about half where that atom is much the lighter. Reactants and products are each at their lowest found, and apart, from runs that aren't among those timed here. Atoms count as bonded within 1.22 times the sum of their covalent radii plus 0.1 Å, and hollows of different stacking aren't told apart.", "search": "The learned potential PET-MAD began 18 scans and 40 guesses with the bonds half made, and refined the lowest, which it also tried at 24 other places. Another learned potential climbed from 32 copies of the lowest tops. DFT tried 3 of the lowest paths, and a lower one may exist. Moves between sites and conformers are taken to be faster than the step. One calculator jumped between all these structures, which is the likely cause of any warning on its trajectory's energy.", "known_errors": ["Against 15 barriers of small molecules on Ru, Rh, Ir and NiAl, derived from measurements (three are those of functionals that match molecular beams, one of them RPBE), the mean absolute error was 0.41 eV (46% of the mean size) in rev-vdW-DF2, 0.50 (55%) in r²SCAN+rVV10, 0.35 (39%) in optB88-vdW and 0.16 (18%) in RPBE. On average rev-vdW-DF2 put the 7 from the gas 0.56 eV (77%) too low, the 5 splittings on the surface 0.29 eV (31%) too low and the 3 recombinations 0.28 eV (22%) too high. In rev-vdW-DF2, 29 differences between them of over 0.2 eV (0.87 on average) were 58% off, and 86% had the right sign. So rev-vdW-DF2 missed our pass mark (0.2 eV and 25%, with differences under 50% off and 85% right in sign). RPBE met it. Trends between faces are barely tested. No measured case had a halogen, a precursor or a large ligand, or was on Mo or a silicide.", "No measured case had B, Si, P, a bare cluster or a C–C scission, and the error in an energy of formation grows with each atom.", "A random 162 steps were searched again on PET-MAD alone, about three times as hard and from another seed. In rev-vdW-DF2 its top was over 0.1 eV lower (about 14% of a typical barrier) in 24, and that much higher in 11. Only 10 of the lower ones were converged saddles that lead to the products, and those were at most 0.5 eV lower.", "As a test of the program alone, VASP made r²SCAN+rVV10 single points on the same structures for 1099 steps of smaller fragments without spin. Its barriers differed from our DFT code's by a mean 0.004 eV (0.6% of their mean size), and by at most 0.03."], "outcome": "The top is a saddle that was converged on DFT's forces, with a negative curvature along its mode. DFT relaxations from its two sides gave the structures before and after it. Those could stop at 0.05 eV/Å, so either may be a shelf and no true minimum.", "top_above_the_reactants_eV": {"rev-vdW-DF2": 0.66, "r²SCAN+rVV10": 1.04, "optB88-vdW": 0.72, "RPBE": 0.88, "range": "0.38 eV, 46% of their mean size (0.38 eV without RPBE)"}, "reaction_energy_eV": {"rev-vdW-DF2": -0.18, "r²SCAN+rVV10": 0.4, "optB88-vdW": -0.12, "RPBE": 0.2, "range": "0.58 eV, 258% of their mean size (0.58 eV without RPBE)", "signs": "differ"}, "rates": {"about": "By transition-state theory, at kT/h over the highest in free energy of the top and the two sides, with no tunnelling, diffusion or count of equivalent paths. Where two fragments meet, a constant is per site, and is to be multiplied by both coverages. The adsorbate's atoms vibrate harmonically on a rigid slab, with imaginary modes and those under 50 cm⁻¹ raised to that, which understates the entropy of what is loosely bound.", "°C": [200, 300, 400], "forward": {"rev-vdW-DF2_zero_point_change_to_the_top_eV": -0.06, "rev-vdW-DF2_prefactor_over_the_top_at_300_°C_per_s": "2.5e+12", "log10_rate_constant_per_s": {"rev-vdW-DF2": [6.0, 7.2, 8.0], "r²SCAN+rVV10": [1.9, 3.8, 5.1], "optB88-vdW": [5.4, 6.6, 7.5], "RPBE": [3.6, 5.2, 6.3], "range": [4.1, 3.4, 2.9], "range_without_RPBE": [4.1, 3.4, 2.9]}}, "backward": {"rev-vdW-DF2_zero_point_change_to_the_top_eV": 0.01, "rev-vdW-DF2_prefactor_over_the_top_at_300_°C_per_s": "5.2e+12", "log10_rate_constant_per_s": {"rev-vdW-DF2": [3.7, 5.2, 6.4], "r²SCAN+rVV10": [5.7, 7.0, 7.8], "optB88-vdW": [3.7, 5.2, 6.4], "RPBE": [5.3, 6.6, 7.5], "range": [2.0, 1.8, 1.4], "range_without_RPBE": [2.0, 1.8, 1.4]}}}, "in_rev-vdW-DF2": {"apart": {"CCO*": "C to 3 Co", "C*": "C to 3 Co", "CO*": "C to 3 Co"}, "along_the_path": {"before": {"eV_against_the_top_on_the_structures_mesh": -0.69, "parting_C1–C2_Å": 1.32, "bonded": "C to 3 Co"}, "top": {"eV_against_the_top_on_the_structures_mesh": 0.0, "parting_C1–C2_Å": 1.79, "bonded": "C to 3 Co; C to 1 Co"}, "after": {"eV_against_the_top_on_the_structures_mesh": -0.85, "parting_C1–C2_Å": 3.01, "bonded": "C to 3 Co (×2)"}}, "at_the_top": {"bonds_to_the_slab_Å": {"C1–Co(s)": [1.79, 1.79, 1.88], "C2–Co(s)": [1.78]}, "own_bonds_Å": {"C1–C2": 1.79, "C2–O3": 1.17}, "bader_charge_e": -0.72, "bader_charges_e": {"C1": -0.57, "C2": 0.91, "O3": -1.07}, "work_function_eV": {"clean": 5.21, "with_it": 5.54}, "d_band_centre_of_the_bonded_atoms_when_clean_eV": -1.39, "moment_of_the_cell_μB": {"clean": 106.89, "with_it": 104.15}, "largest_move_of_a_slab_atom_Å": 0.14, "wavenumbers_cm-1": "420i 47 163 396 399 442 481 608 1891", "structure_Å": "C1 0.00 0.00 1.10; C2 -0.02 1.61 1.90; O3 -0.03 1.82 3.05; Co(s) -1.29 -0.65 0.05; Co(s) 1.30 -0.65 0.04; Co(s) 0.00 1.60 0.12"}}, "run_times": ["a search for a fragment's poses with the learned potential PET-MAD (67 atoms): 411 s on 16 vCPUs (Intel Xeon).", "a search for a step's saddles with the learned potential PET-MAD (67 atoms): 909 s on 16 vCPUs (AMD EPYC).", "rev-vdW-DF2 search for a saddle and its ends in our DFT code, with the learned potential PET-MAD choosing the steps (67 atoms): 2,910 s on 16 vCPUs (Intel Xeon).", "rev-vdW-DF2 relaxation of a slab in our DFT code (64 atoms): 82 s on 16 vCPUs (Intel Xeon).", "rev-vdW-DF2 single point on a slab in our DFT code, with a search for lower electronic states, 3 runs (64 to 67 atoms): 138 to 294 s each on 16 vCPUs (Intel Xeon).", "r²SCAN+rVV10 single point on a slab in our DFT code, with a search for lower electronic states, 2 runs (64 to 67 atoms): 241 to 1,049 s each on 16 vCPUs (AMD EPYC, Intel Xeon).", "optB88-vdW single point on a slab in our DFT code, with a search for lower electronic states, 2 runs (64 to 67 atoms): 226 to 277 s each on 16 vCPUs (Intel Xeon).", "RPBE single point on a slab in our DFT code, with a search for lower electronic states, 2 runs (64 to 67 atoms): 124 to 140 s each on 16 vCPUs (AMD EPYC).", "searches for saddles and their ends with a learned potential, and not DFT (67 atoms): 18 s on one shared H100.", "rev-vdW-DF2 force constants of an adsorbate by finite differences in our DFT code (67 atoms): 560 s on 16 vCPUs (Intel Xeon)."]}